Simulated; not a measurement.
{"material": "Two layers of PtS₂, antiparallel, at +4% biaxial strain", "series": ["Two layers of PtS₂, antiparallel: the biaxial strain changes"], "method": "Plane-wave PAW DFT in VASP, with static nuclei and a dipole correction, for a free-standing stack. It's relaxed in r²SCAN+rVV10 at 400 eV and 12×12 k-points, and again in each of rev-vdW-DF2, optB86b-vdW and LDA, on that method's own lattice. The lattice is the lone layer's, with the stated strain (positive is tensile). HSE06-D3(BJ) gives single points on the r²SCAN+rVV10 structures, at 350 eV and 9×9 k-points. Levels are generalised Kohn–Sham ones, on the mesh and the lines of symmetry, or for HSE06 on its mesh and at the main method's edges and valleys. Spin–orbit coupling is left out unless it's named, and starts with spin were tried in r²SCAN+rVV10. Each layer's type of structure is assumed, and it may never have been made in that form. The whole upper layer is shifted along the cell's long diagonal, and at each shift only its mean place in the plane is held. Each stacking keeps its symmetry, which in the hollows is threefold. Barriers and stresses are read from a Fourier series through those energies and slopes. Real bilayers switch by moving their walls, so the barrier gives no coercive field. The FFT grids are set by hand, so that compared runs share them, and VASP warns wherever one is under its accurate size.", "definitions": "In the eclipsed stacking the facing anions lie over each other, and the hollow ones are a third and two thirds of the cell's long diagonal from it. A stacking's letters are its planes' sites from the bottom, with capitals for the anions and a space between layers. Two layers are parallel if the sites run the same way from the first plane of each to its second. The binding energy is against the layers alone on the same lattice, per area of one interface, and a spacing is between the facing planes of atoms. The potential's step is the electrostatic potential in the vacuum above less that below, and so is positive where the dipole points up. An electron's vacuum level is that much higher below than above. The polarisation is the dipole per area, which is ε₀ times the step. The moved electrons are those that cross the middle of a gap as the layers are put together.", "known_errors": ["Against measurements, r²SCAN+rVV10's mean absolute error, as a share of their mean, is 16% for the steps of BN's and four dichalcogenides' parallel stacks of 2 to 6 layers (chiefly Wang et al., arXiv:2108.07659, and Cao et al., arXiv:2407.20303; 14 values, mostly too low; 18% in changes between like cases, with 13 of 16 the right way; mark met); 2.8% for a BN bilayer's steps up to 1.7 GPa (arXiv:2609.30491; 5 values, mostly too high; 13% in changes between like cases, with 10 of 10 the right way; mark met); 6% for the splittings at K between the layers of WSe₂ (2 values; 36% in changes between like cases, with 1 of 1 the right way; mark met); 7% for bilayers' shear modes (10 values, mostly too low; 29% in changes between like cases, with 4 of 4 the right way; mark met); 6% for their breathing modes (7 values, mostly too low; 48% in changes between like cases, with 5 of 5 the right way; mark met); 51% for a shear wall's width in WS₂ (Weston et al., arXiv:1911.12664, who don't define it; 1 value, too high; mark missed); 0.3% for hexagonal layers' lattice constants, against their bulk crystals' (11 values, mostly too high; 2.2% in changes between like cases, with 53 of 53 the right way; mark met); 1.6% for the distances between layers' middles, against their bulk crystals' (13 values, mostly too high; 3.4% in changes between like cases, with 67 of 67 the right way; mark met). The marks are our own, and were set beforehand.", "Barriers and binding energies weren't checked against measurements. In an early sample of these bilayers, the bridge's energy differs from the RPA's by 6% (40 cases, and 30% at worst) in r²SCAN+rVV10, and by 77% (40 cases, mostly above, and 124% at worst) in HSE06-D3(BJ). Neither the RPA nor HSE06-D3(BJ) has its own spacings, on which that energy depends steeply.", "The LDA has no long-range dispersion. Its binding energies in an early sample of bilayers differ from r²SCAN+rVV10's by 34% (144 cases, mostly below, and 50% at worst).", "In an early sample, Quantum ESPRESSO differs from VASP by 7% (47 cases, mostly below, and at worst −9.9 against +1.9 mV) in the step, and 11% (56 cases, mostly below, and 18% at worst) in the bridge's energy. Each such percentage is the sum of the differences' sizes over the sum of the values'. A later case can differ by more than the sample's worst.", "A Janus layer's own step differs between the codes through Quantum ESPRESSO's potentials, which were made for PBE. In one MoSSe layer its step is 11% under VASP's with PseudoDojo's and 5% over with SG15's, while harder potentials move VASP's by under 2%.", "Band edges and gaps weren't checked against measurements. These methods' gaps, HSE06's included, are usually under a free layer's quasiparticle gap."], "layers_from_the_bottom": [{"layer": "PtS₂", "structure": "octahedral (T)", "r²SCAN+rVV10": {"own_lattice_constant_A": 3.527, "strain_percent": 4.0, "size_of_its_own_step_V": 0.0}}], "symmetry": "The two hollow stackings are each other's mirror images, with the same energy and opposite dipoles. So only the first is listed, and the bridge and the eclipsed stacking have no vertical dipole.", "lattice_constant_A": {"r²SCAN+rVV10": 3.668, "rev-vdW-DF2": 3.688, "optB86b-vdW": 3.686, "LDA": 3.659}, "binding_energy_in_the_lower_hollow_meV_per_A2": {"r²SCAN+rVV10": 20.3, "LDA": 16.22}, "stackings": {"first hollow": {"sites": "AbC AcB", "spacing_A": {"r²SCAN+rVV10": 2.804, "rev-vdW-DF2": 2.69, "optB86b-vdW": 2.699, "LDA": 2.547}, "potential's_step_mV": {"r²SCAN+rVV10": 99.0, "rev-vdW-DF2": 99.7, "optB86b-vdW": 98.2, "LDA": 124.2, "HSE06-D3(BJ)": 97.5}, "upward_force_left_on_the_upper_layer_eV_per_A_per_cell": {"HSE06-D3(BJ)": -0.12}, "electrons_moved_up_1e12_per_cm2": {"r²SCAN+rVV10": [-3.77]}, "rise_of_the_mean_potential_at_the_atoms_between_the_layers_mV": {"r²SCAN+rVV10": 92.4, "rev-vdW-DF2": 91.1, "rev-vdW-DF2 with spin–orbit coupling": 94.2, "optB86b-vdW": 90.0, "LDA": 114.4, "HSE06": 92.1}, "shear_mode_of_rigid_layers_per_cm": {"r²SCAN+rVV10": 20.2, "rev-vdW-DF2": 20.7, "optB86b-vdW": 20.6, "LDA": 22.0}, "breathing_mode_of_rigid_layers_per_cm": {"r²SCAN+rVV10": 31.7, "rev-vdW-DF2": 33.4, "optB86b-vdW": 33.0, "LDA": 37.1}, "gap_eV": {"r²SCAN+rVV10": 1.107, "rev-vdW-DF2": 0.844, "rev-vdW-DF2 with spin–orbit coupling": 0.841, "optB86b-vdW": 0.868, "LDA": 0.766, "HSE06": 1.623}, "valence_and_conduction_edges_against_the_vacuum_above_eV": {"r²SCAN+rVV10": [-6.076, -4.97], "rev-vdW-DF2": [-5.969, -5.125], "rev-vdW-DF2 with spin–orbit coupling": [-5.947, -5.106], "optB86b-vdW": [-5.934, -5.066], "LDA": [-5.839, -5.073], "HSE06": [-6.356, -4.733]}, "their_places": {"r²SCAN+rVV10": ["0.25 of the way from Γ to K, with 54% and 46% on the layers from the bottom", "0.52 of the way from Γ to M, with 42% and 58% on the layers from the bottom"], "rev-vdW-DF2 with spin–orbit coupling": ["0.25 of the way from Γ to K, with 55% and 45% on the layers from the bottom", "0.52 of the way from Γ to M, with 38% and 62% on the layers from the bottom"], "HSE06": ["0.25 of the way from Γ to K, with 53% and 47% on the layers from the bottom", "0.52 of the way from Γ to M, with 42% and 58% on the layers from the bottom"]}}, "bridge": {"sites": "midway between the hollows", "energy_over_the_first_hollow_meV_per_cell": {"r²SCAN+rVV10": 27.42, "LDA": 31.92, "HSE06-D3(BJ)": 39.89}, "spacing_A": {"r²SCAN+rVV10": 2.941, "LDA": 2.671}, "upward_force_left_on_the_upper_layer_eV_per_A_per_cell": {"HSE06-D3(BJ)": -0.111}}, "eclipsed": {"sites": "AbC CbA", "energy_over_the_first_hollow_meV_per_cell": {"r²SCAN+rVV10": 122.34, "optB86b-vdW": 133.9, "LDA": 139.58, "HSE06-D3(BJ)": 197.9}, "spacing_A": {"r²SCAN+rVV10": 3.726, "rev-vdW-DF2": 3.627, "optB86b-vdW": 3.623, "LDA": 3.601}, "upward_force_left_on_the_upper_layer_eV_per_A_per_cell": {"HSE06-D3(BJ)": -0.087}}}, "sliding_between_the_hollows": {"change_in_the_step_from_the_first_to_the_second_mV": {"r²SCAN+rVV10": -198.0, "rev-vdW-DF2": -199.3, "optB86b-vdW": -196.3, "LDA": -248.3, "HSE06-D3(BJ)": -194.9}, "half_the_change_in_polarisation_pC_per_m": {"r²SCAN+rVV10": 0.877, "rev-vdW-DF2": 0.882, "optB86b-vdW": 0.869, "LDA": 1.099, "HSE06-D3(BJ)": 0.863}, "methods_agree_on_that_change's_sign": "yes", "barrier_from_the_lower_hollow_meV_per_cell": {"r²SCAN+rVV10": 27.42, "LDA": 31.92}, "barrier_from_the_lower_hollow_meV_per_A2": {"r²SCAN+rVV10": 2.353, "LDA": 2.752}, "largest_shear_stress_out_of_the_lower_hollow_MPa": {"r²SCAN+rVV10": 562.0, "optB86b-vdW": 580.0, "LDA": 660.0}}, "lone_wall_between_opposite_domains": {"model": "These are worked out from each method's sliding curve and the layer's stiffness, by the continuum Frenkel–Kontorova model of two flat sheets that share the strain, and not from a cell with a wall in it. A shear wall runs along the slip, and a tensile one across it. The width is the slip over its steepest gradient.", "layer's_C11_and_C12_N_per_m": {"r²SCAN+rVV10": [84.1, 14.0], "rev-vdW-DF2": [75.8, 12.5], "optB86b-vdW": [76.4, 12.8], "LDA": [80.7, 12.8]}, "shear_wall's_energy_eV_per_nm": {"r²SCAN+rVV10": 1.014, "rev-vdW-DF2": 0.992, "optB86b-vdW": 0.987, "LDA": 1.071}, "shear_wall's_width_nm": {"r²SCAN+rVV10": 3.23, "rev-vdW-DF2": 3.01, "optB86b-vdW": 3.03, "LDA": 2.93}, "tensile_wall's_energy_eV_per_nm": {"r²SCAN+rVV10": 1.571, "rev-vdW-DF2": 1.534, "optB86b-vdW": 1.53, "LDA": 1.651}, "tensile_wall's_width_nm": {"r²SCAN+rVV10": 5.0, "rev-vdW-DF2": 4.66, "optB86b-vdW": 4.7, "LDA": 4.52}}, "r²SCAN+rVV10_along_the_long_diagonal": {"shift_from_the_eclipsed_stacking_A": [0.0, 1.059, 2.118, 2.647, 3.177], "energy_meV_per_cell": [122.34, 84.08, 0.0, 15.7, 27.42], "spacing_A": [3.726, 3.346, 2.804, 2.879, 2.941], "potential's_step_mV": [0.0, 16.3, 99.0, 66.1, 0.0]}, "r²SCAN+rVV10_structure_in_the_first_hollow": {"cell_A": [[3.1769, -1.8342, 0.0], [3.1769, 1.8342, 0.0], [0.0, 0.0, 22.0]], "fractional_positions": {"S": "0.0000 0.0000 0.3298; 0.6667 0.6667 0.4362; 0.0000 0.0000 0.5637; 0.3333 0.3333 0.6703", "Pt": "0.3333 0.3333 0.3832; 0.6667 0.6667 0.6169"}}, "run_times": ["r²SCAN+rVV10 relaxation in VASP, 8 runs (3 to 6 atoms): 49 to 285 s each on 8 vCPUs (AMD EPYC).", "r²SCAN+rVV10 relaxation in VASP, 4 runs (6 atoms): 207 to 270 s each on 16 vCPUs (AMD EPYC).", "r²SCAN+rVV10 single point and bands in VASP (6 atoms): 156 s on 16 vCPUs (AMD EPYC).", "r²SCAN+rVV10 single points in VASP (6 atoms): 500 s on 8 vCPUs (AMD EPYC).", "rev-vdW-DF2 relaxation in VASP, 10 runs (3 to 6 atoms): 32 to 401 s each on 8 vCPUs (AMD EPYC, Intel Xeon).", "rev-vdW-DF2 single point and bands in VASP (6 atoms): 73 s on 8 vCPUs (Intel Xeon).", "rev-vdW-DF2 single point and bands with spin–orbit coupling in VASP (6 atoms): 252 s on 16 vCPUs (AMD EPYC).", "rev-vdW-DF2 single points in VASP (6 atoms): 263 s on 8 vCPUs (AMD EPYC).", "optB86b-vdW relaxation in VASP, 10 runs (3 to 6 atoms): 47 to 266 s each on 8 vCPUs (AMD EPYC, Intel Xeon).", "optB86b-vdW single point and bands in VASP (6 atoms): 56 s on 8 vCPUs (AMD EPYC).", "optB86b-vdW single points in VASP (6 atoms): 264 s on 8 vCPUs (AMD EPYC).", "LDA relaxation in VASP, 10 runs (3 to 6 atoms): 12 to 467 s each on 8 vCPUs (AMD EPYC, Intel Xeon).", "LDA single point and bands in VASP (6 atoms): 89 s on 8 vCPUs (AMD EPYC).", "LDA single points in VASP (6 atoms): 114 s on 8 vCPUs (AMD EPYC).", "HSE06-D3(BJ) single point in VASP, 3 runs (6 atoms): 596 to 863 s each on 32 vCPUs (AMD EPYC, Intel Xeon).", "r²SCAN+rVV10 single points with spin in VASP (6 atoms): 292 s on 8 vCPUs (AMD EPYC).", "r²SCAN+rVV10 single points of the layers, together and alone, in VASP (6 atoms): 194 s on 8 vCPUs (AMD EPYC)."]}